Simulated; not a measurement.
{"formula": "Y2HfNiCu2Al3", "space_group": "Amm2", "property": "electric field gradients and quadrupole couplings", "method": {"name": "r²SCAN", "program": "our DFT code", "known_error": "In our tests on 74 crystals, 83 quadrupole couplings of various elements lay typically 10% from the measured ones, and within 25% four times in five, though small ones can be far off."}, "notes": ["The gradients are for atoms at rest. Vzz is the tensor's principal value of largest size. A coupling is the size of eQVzz/h, for the isotope's tabulated quadrupole moment Q (Stone, IAEA, INDC(NDS)-0833, 2021). A site's number counts its element's sites in the structure's order.", "Spin–orbit coupling is left out, which can move the gradients at and beside Hf. In our tests it moved some heavy elements' by next to nothing, and Bi's in Bi₂Se₃ by over half.", "The gradient at Ni is less sure than the known error says. In our repeats of gradients over 0.3 × 10²¹ V/m² that passed our other checks, our DFT code's and VASP's sizes differed by over a quarter at 17 of 48 sites of Ni and 12 of 44 of Ir, against 4% of all others."], "caution": "Some of these results are doubtful; see the notes after them.", "values": {"sites": {"Y": {"Vzz_1e21_V_per_m2": -3.09, "asymmetry": 0.8}, "Hf": {"Vzz_1e21_V_per_m2": -6.29, "asymmetry": 0.39, "isotope": "177Hf", "quadrupole_coupling_size_MHz": 512, "highest_NQR_line_MHz": 108}, "Ni": {"Vzz_1e21_V_per_m2": -2.18, "asymmetry": 0.44, "isotope": "61Ni", "quadrupole_coupling_size_MHz": 8.52, "highest_NQR_line_MHz": 4.4}, "Cu": {"Vzz_1e21_V_per_m2": 1.95, "asymmetry": 0.09, "Vzz_axis": "along a", "isotope": "63Cu", "quadrupole_coupling_size_MHz": 10.4, "highest_NQR_line_MHz": 5.2}, "Al1": {"Vzz_1e21_V_per_m2": 0.5, "asymmetry": 0.23, "isotope": "27Al", "quadrupole_coupling_size_MHz": 1.78, "highest_NQR_line_MHz": 0.527}, "Al2": {"Vzz_1e21_V_per_m2": -1.08, "asymmetry": 0.58, "isotope": "27Al", "quadrupole_coupling_size_MHz": 3.81, "highest_NQR_line_MHz": 1.08}}}, "structure": {"cell": {"a": 3.941, "b": 11.928, "c": 6.803}, "sites": [["Y", "4d", 0, 0.2055, 0], ["Hf", "2a", 0, 0, 0.39], ["Ni", "2a", 0, 0, 0.779], ["Cu", "4e", 0.5, 0.1565, 0.2987], ["Al", "2b", 0.5, 0, 0.032], ["Al", "4e", 0.5, 0.1136, 0.6722]], "relaxed_in": "r²SCAN", "starting_structure": "a calculated one from the Open Quantum Materials Database"}, "ground_state": {"method": "r²SCAN", "program": "our DFT code", "energy_above_hull_meV_per_atom": 43, "magnetic_order": "none"}, "notes_on_the_results": {"notes": ["By Löwdin's projections, Cu's d orbitals hold 9.65 electrons, and dxy + dx²−y² − (dxz + dyz)/2 − dz² is +0.01, with z along the axis of Vzz. These counts move charge from anions to cations, so they compare only between sites with like neighbours, and to about 0.03 electron. A positive imbalance makes Vzz more positive, but uneven p orbitals, which aren't counted, often outweigh it.", "At Y, Hf, Ni, Al1 and Al2, a coarser mesh of k-points may change the gradient by up to a quarter, or by 0.04 × 10²¹ V/m² where it is small.", "Where the asymmetry is near 1, Vzz's sign and axis say little."]}, "run_times": {"this_property": ["Our DFT code, r²SCAN single point with electric field gradients, 2 runs (9 atoms): 30 s (1,152 k-points) and 52 s (2,496 k-points) on 16 vCPUs (AMD EPYC).", "Our DFT code, r²SCAN single point (9 atoms, 540 k-points): 57 s on 4 vCPUs (AMD EPYC).", "Together these used 26 vCPU-minutes."]}}